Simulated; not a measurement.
{"formula": "Ti2O3", "space_group": "Cc", "property": "magnetic ground state among collinear orders", "method": {"name": "r²SCAN+U (U = 1.4 eV on Ti)", "program": "dft", "known_error": "On oxides and halides with a U in our tests, it told rightly whether a magnet has a net moment or is an antiferromagnet in 158 of 184, missed measured ordered moments by 0.3 μB on average, and gave an order to 10 of 11 that really have none. Its competing phases and elements may have used any of our builds. Put on one zero, their energies agreed within 0.13 meV per atom in nine of ten, but about one magnetic run in fifty ended in another state."}, "notes": ["The moments are spins alone, and a site's is that within a sphere whose radius is about 0.4 of its atom's shortest bond.", "A label such as Ti1 counts that element's sites, in the structure's order.", "A U can give moments to a compound with one d electron that really has none, as it does the metal SrVO₃, and VO₂, whose ions really pair.", "With a U, an order of the d orbitals can distort a crystal far more than it really does."], "caution": "Some of these results are doubtful; see the notes after them.", "values": {"magnetic_order": "antiferromagnetic", "kind_of_order_is_decided_in_this_method": false, "net_moment_μB_per_formula_unit": 0.0, "site_moments_μB": {"Ti1": [0.67, -0.67], "Ti3": [0.67, -0.67], "Ti4": [0.61, -0.61], "Ti2": [0.62, -0.62]}, "list_of_orders": [{"order": "spins opposed in all of the Ti–Ti pairs at 2.69 Å, half at 3.07 Å, all at 3.10 Å, half at 3.83 Å, half at 3.88 Å and none at 4.69 Å", "energy_meV_per_magnetic_atom": -10.9}, {"order": "the ground state's order (spins opposed in all of the Ti–Ti pairs at 2.69 Å, half at 3.07 Å, all at 3.10 Å, half at 3.83 Å, half at 3.88 Å and all at 4.69 Å)", "energy_meV_per_magnetic_atom": -10.9}, {"order": "spins opposed in all of the Ti–Ti pairs at 2.69 Å, 1/3 at 3.07 Å, none at 3.10 Å, half at 3.83 Å, all at 3.88 Å and none at 4.69 Å", "energy_meV_per_magnetic_atom": -7.7}, {"order": "spins opposed in all of the Ti–Ti pairs at 2.69 Å, 2/3 at 3.07 Å, none at 3.10 Å, half at 3.83 Å, none at 3.88 Å and none at 4.69 Å", "energy_meV_per_magnetic_atom": -2.9}, {"order": "spins opposed in all of the Ti–Ti pairs at 2.69 Å, none at 3.07 Å, none at 3.10 Å, all at 3.83 Å, all at 3.88 Å and none at 4.69 Å", "energy_meV_per_magnetic_atom": 0}]}, "structure": {"cell": {"a": 5.238, "b": 9.109, "c": 9.579, "beta": 91.09}, "sites": [["Ti", "4a", 0, 0.0042, 0], ["Ti", "4a", 0.0028, 0.3293, 0.4614], ["Ti", "4a", 0.0046, 0.3311, 0.7489], ["Ti", "4a", 0.0049, 0.3396, 0.0358], ["O", "4a", 0.1455, 0.1756, 0.6084], ["O", "4a", 0.1616, 0.4732, 0.6145], ["O", "4a", 0.1863, 0.1662, 0.1052], ["O", "4a", 0.3203, 0.3491, 0.8908], ["O", "4a", 0.3528, 0.0146, 0.393], ["O", "4a", 0.3604, 0.3143, 0.3821]], "relaxed_in": "r²SCAN+U (U = 1.4 eV on Ti)", "starting_structure": "a calculated one from the Materials Project"}, "ground_state": {"method": "r²SCAN+U", "program": "dft", "energy_above_hull_meV_per_atom": 68}, "notes_on_the_results": {"notes": ["By their coarse meshes of k-points, the list's energies can be several meV off.", "The crystal's relaxation began in space group P-31c with 20 atoms in the primitive cell, and didn't keep that symmetry.", "The crystal lies 68 meV per atom above another structure of this formula, one from OQMD in space group Immm.", "Another structure of this formula, one from the Materials Project in space group C2/c, lies 56 meV per atom below the crystal.", "The magnetic order is undecided, since the lowest states are too close to rank with confidence. One of them has a net moment of 0.5 μB per formula unit, and the values are for another. Spins are opposed in all of the Ti3–Ti4 pairs at 2.75 Å and in all of the Ti2–Ti3 pairs at 2.75 Å.", "This is the lowest state found from 50 collinear starts. The list's distances and energies, per Ti, are from rougher runs with fewer k-points, on the structure relaxed from parallel spins. With the two compared states relaxed and with the full k-points, this state lies 19.5 meV per Ti below the state that parallel spins led to. The order that is lowest in the list was relaxed too, and ended clearly higher. Some spins of a parallel start turned over by themselves, so there is no relaxed parallel state to compare with. The list leaves out further states, from +0.4 up.", "The electrons with a U may settle in several states, and this is the lowest that a search found in this cell. The orbitals with a U have less symmetry than the starting structure, and the atoms were free to follow."]}}